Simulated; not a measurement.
{"formula": "CaSiO3", "space_group": "P2_1/c", "property": "point defect", "of": {"defect": "interstitial Si"}, "method": {"name": "HSE06 supercell at one k-point, with the atoms held where r²SCAN left them after a search in PBEsol, and corrected for its size", "program": "VASP 6.6.1, with our DFT code for the band gap and the permittivities, and pydefect 0.10.1 for the correction", "known_error": "This sort of defect wasn't checked systematically, but donors' levels deeper than 0.1 eV were 0.3 eV from measured ones on average, and anion vacancies' 0.5 eV."}, "notes": ["Charges from +4 to −2 were calculated, in a supercell of 120 atoms whose images lie 10.2 Å apart. There, at one mean-value k-point, away from Γ, VASP relaxed 26 defect structures with PBEsol, and then, with r²SCAN, the best at each charge that the defect held. A relaxation stops, often at its first step in the second functional, once it is predicted to gain under 4 meV more in the first or 8 meV in the second, and that gain is counted. One that runs out of steps may have up to 50 meV left. The size correction (after Kumagai and Oba) uses a static permittivity of 6.8 to 7.3 by axis.", "Each charge's spin was chosen at a k-point that splits degenerate levels, and in PBEsol unless another came close there, so a higher one may be the true one. Only its likeliest places were calculated, so a lower one may have been missed. Only the nearest neighbours are listed, so longer bonds may be left out.", "The remaining notes are on the crystal's structure and ground state.", "The gap in r²SCAN is typically 20 to 30% too narrow, by our tests."], "caution": "Some of these results are doubtful; see the notes after them.", "structure": {"cell": {"a": 7.075, "b": 7.32, "c": 15.417, "beta": 95.51}, "sites": [["Ca", "4e", 0.0289, 0.1246, 0.2527], ["Ca", "4e", 0.2601, 0.6266, 0.5998], ["Ca", "4e", 0.2632, 0.1218, 0.602], ["Si", "4e", 0.2306, 0.1584, 0.9075], ["Si", "4e", 0.2306, 0.5924, 0.9076], ["Si", "4e", 0.4434, 0.6238, 0.3015], ["O", "4e", 0.0346, 0.6392, 0.8494], ["O", "4e", 0.0358, 0.1124, 0.8479], ["O", "4e", 0.2337, 0.1223, 0.0092], ["O", "4e", 0.2369, 0.6278, 0.0099], ["O", "4e", 0.2725, 0.1242, 0.39], ["O", "4e", 0.2997, 0.6238, 0.2144], ["O", "4e", 0.3299, 0.1253, 0.201], ["O", "4e", 0.4063, 0.6967, 0.8644], ["O", "4e", 0.4076, 0.0556, 0.8642]], "relaxed_in": "r²SCAN", "starting_structure": "a measured one from the Crystallography Open Database"}, "values": {"host_band_gap_eV": 6.71, "stable_charges": [4, 2, 0, -1, -2], "transition_levels": [{"charges": "+4/+2", "above_valence_band_eV": 2.6, "below_conduction_band_eV": 4.11}, {"charges": "+2/0", "above_valence_band_eV": 4.74, "below_conduction_band_eV": 1.97}, {"charges": "0/-1", "above_valence_band_eV": 5.1, "below_conduction_band_eV": 1.61}, {"charges": "-1/-2", "above_valence_band_eV": 5.75, "below_conduction_band_eV": 0.96}]}, "ground_state": {"method": "r²SCAN", "program": "our DFT code", "energy_above_hull_meV_per_atom": 0, "magnetic_order": "none"}, "notes_on_the_results": {"notes": ["VASP then ran HSE06 on seven of the defect's structures and on the perfect cell, with the atoms held. Those are the states that were stable in r²SCAN or might become so, and the hybrid hasn't tested any other charge. The valence-band top is the perfect cell's highest level, moved by r²SCAN's step from its k-point to the true top, and the gap of 6.7 eV is HSE06's by our DFT code.", "As the Fermi level rises through the gap, the defect's charge goes from +4 to +2, then 0, then −1, then −2. (+4/+2) lies 2.60 eV above the valence-band top and 4.11 eV below the conduction-band bottom. It takes more than one electron at once (negative U), and there the charge +3 lies 0.48 eV higher. (+2/0) lies 4.74 eV above the valence-band top and 1.97 eV below the conduction-band bottom. It takes more than one electron at once (negative U), and there the charge +1 lies 0.51 eV higher. (0/−1) lies 5.10 eV above the valence-band top and 1.61 eV below the conduction-band bottom. (−1/−2) lies 5.75 eV above the valence-band top and 0.96 eV below the conduction-band bottom.", "Counting from the valence-band top, the study from r²SCAN's energies, in the same gap, has (+4/+2) at 2.54 eV; (+2/0) at 4.63 eV; (0/−1) at 4.91 eV; (−1/−2) at 5.71 eV.", "At a charge of +2, it has 3 O at 1.74 to 1.80 Å. At a charge of 0, it has 2 O at 1.68 to 1.81 Å, and one O atom has moved 1.1 Å away from it. At a charge of +4, it has 4 O at 1.59 to 1.70 Å, and 2 O atoms have moved 0.8 to 0.9 Å towards it. At a charge of −1, with one unpaired electron and 53% of the atoms' spin on one Si, it has 1 O at 1.71 Å, and one O atom has moved 1.7 Å away from it. At a charge of −2, it has 1 O at 1.78 Å, and one O atom has moved 1.7 Å away from it.", "HSE06 often makes so wide a gap too narrow, by a few tenths of an eV or, in the widest, by over 2 eV, so levels may lie further from one edge or both than is given, and one just inside the true gap may be missed."]}, "run_times": {"this_property": ["Our DFT code, r²SCAN single point (60 atoms, 18 k-points): 12 s on 16 vCPUs (AMD EPYC).", "Our DFT code, HSE06 single point with band energies (60 atoms, 8 k-points, bands at 1 k-point): 2.9 min on 32 vCPUs (AMD EPYC).", "Our DFT code, r²SCAN single point with band energies (60 atoms, 24 k-points, bands at 4 k-points): 21 s on 16 vCPUs (AMD EPYC).", "Our DFT code, r²SCAN DFPT Γ-point phonons, permittivity and Born charges with their ground state (60 atoms, 18 k-points, further k-points of its own for the field's response): 5.3 min on 16 vCPUs (AMD EPYC).", "pydefect, finite-size charge corrections, 34 runs: 2 to 4 s each on 4 vCPUs, summing to 88 s.", "Its runs, timed or not, include those on the perfect crystal, and the semilocal search for the defect's structures."]}}